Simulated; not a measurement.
{"material": "amorphous As₃₅Si₃₀S₂₃Te₁₂", "family": "infrared chalcogenide glasses", "design": {"base": "As", "second": "Si", "second_percent": 30, "third": "Te", "third_percent": 12, "fourth": "S", "fourth_percent": 23}, "nominal_atomic_percent": {"As": 35.0, "S": 23.0, "Si": 30.0, "Te": 12.0}, "method": "One cell of this glass, which learned potentials quenched from the melt and DFT then relaxed. One cell's values scatter about the glass's. The melts were cooled under a load, which was chosen to bring six trial glasses near their measured densities. So fast a quench leaves more disorder than a real glass has, and the composition may really crystallise or unmix. VASP then calculated the cells in r²SCAN+rVV10 at one k-point, without spin. A cell counts as relaxed if no force is over 0.15 eV/Å. A learned potential proposes how the ions follow a strain or a field, and directions in which it slides are pinned. That can leave one cell's modulus a fifth too high. The moduli are Voigt's averages, an upper bound. Neighbours are counted within 0.4 Å of the sum of their covalent radii but not across four-membered rings, and their means are over the atoms. The mean bond length averages each kind of bond's median. The formation energy is from the elements' crystals and molecules, whose runs had their own cutoff and k-meshes, with no correction. The electrons' responses are plain r²SCAN's. The spectrum is of independent electrons on a finer mesh, with the empty bands raised by HSE06's shift. Tauc's line is fitted where α is 100,000 to 400,000 per cm. The index is at 1550 nm, from that spectrum alone. The index leaves out the defects' absorption, below the Tauc gap or under 0.25 eV in r²SCAN. A nearly gapless cell's index can be a fifth from the others'.", "check_against_measurements": {"summary": "Against measurements on chalcogenide films and glasses, this method's mean error, and its root-mean-square error in a change, were: density 3% low and 4% (32 cases, and 1 with no value); Young's modulus 14% low and 20% (32 cases); index 7% high and 11% (18 cases); dielectric constant κ 4% high and 24% (8 cases, and 2 with no value); Tauc gap 22% low and 29% (27 cases). Over amorphous materials of all sorts, they were 1% high and 2% for 50 bond lengths, and 1% high and 13% for 53 coordination numbers. Between like materials the Tauc gap did no better than predicting no change. There were too few cases to judge dielectric constant κ. No formation energy or thermal conductivity was compared.", "properties": {"density": {"bar": "met", "least_change_taken_as_resolved": "10%"}, "Young's modulus": {"bar": "missed, with an error in a change of 20%, against a bar of 13% and 44% for predicting no change", "least_change_taken_as_resolved": "22%"}, "refractive index": {"bar": "missed, with an error in a change of 11%, against a bar of 3.5% and 22% for predicting no change", "least_change_taken_as_resolved": "13%"}, "mean bond length": {"bar": "missed, with an error in a change of 2.7% among films, against a bar of 2% and 22% for predicting no change", "least_change_taken_as_resolved": "4%"}, "mean coordination number": {"bar": "missed, with an error in a change of 13% (15% among films), against a bar of 10% and 69% for predicting no change", "least_change_taken_as_resolved": "17%"}}, "failed": {"Tauc gap, between like materials": "an error in a change of 29%, against a bar of 9% and 24% for predicting no change"}}, "atoms_in_the_cell": {"As": 34, "S": 22, "Si": 29, "Te": 12}, "density_g_per_cm3": 3.645, "youngs_modulus_gpa": 32.085, "mean_coordination": 2.948, "mean_bond_length_angstrom": 2.363, "formation_energy_ev_per_atom": -0.143, "static_dielectric_constant": 10.21, "refractive_index": 3.0, "tauc_gap_ev": 1.282, "bulk_modulus_gpa": 21.798, "shear_modulus_gpa": 12.786, "electronic_dielectric_constant": 8.154, "hse06_gap_between_levels_at_gamma_ev": 1.18, "failures": [], "structure_from_the_learned_potential": {"cubic_cell_side_angstrom": 13.636, "positions_angstrom": {"As": [[4.185, 8.083, 2.499], [0.605, 12.132, 8.854], [2.407, 9.548, 5.335], [8.866, 2.124, 4.751], [7.493, 12.996, 12.291], [12.361, 10.468, 8.746], [2.32, 3.203, 12.163], [8.616, 13.192, 7.432], [4.32, 6.115, 4.853], [8.217, 12.227, 2.037], [9.142, 2.657, 9.321], [0.446, 12.516, 11.326], [1.795, 7.504, 2.124], [9.972, 4.127, 5.642], [10.259, 7.595, 11.969], [6.887, 8.868, 4.113], [3.844, 13.025, 11.564], [5.774, 3.251, 8.379], [12.851, 1.053, 11.151], [9.295, 10.282, 0.96], [4.848, 1.166, 1.294], [9.037, 1.232, 12.746], [12.06, 9.126, 12.748], [6.553, 5.025, 5.061], [5.559, 7.082, 8.754], [7.463, 12.21, 5.516], [3.817, 2.696, 6.943], [2.245, 10.312, 9.32], [0.225, 2.246, 13.175], [9.454, 6.651, 2.749], [11.775, 6.672, 3.674], [3.736, 10.382, 3.357], [7.787, 2.039, 7.445], [1.559, 3.838, 2.534]], "S": [[12.49, 4.199, 8.53], [11.682, 13.254, 0.711], [8.989, 9.274, 7.39], [3.745, 7.415, 12.448], [0.166, 5.633, 11.113], [10.95, 7.126, 9.821], [12.829, 5.925, 0.51], [8.541, 5.856, 8.125], [6.896, 7.421, 0.374], [11.867, 1.331, 7.1], [7.119, 13.487, 10.088], [10.381, 9.953, 4.226], [11.628, 3.135, 2.314], [5.751, 10.264, 9.764], [4.545, 4.874, 1.304], [10.444, 11.952, 11.223], [10.901, 4.126, 11.758], [1.999, 10.209, 13.599], [1.065, 5.11, 6.069], [11.105, 13.008, 4.512], [0.76, 1.555, 4.974], [5.617, 10.369, 13.397]], "Si": [[9.634, 2.28, 2.518], [3.152, 4.929, 6.548], [12.82, 4.334, 12.713], [7.526, 9.37, 13.296], [7.291, 9.923, 6.242], [5.547, 0.672, 12.667], [3.492, 10.403, 7.294], [11.797, 4.3, 4.113], [8.02, 6.86, 4.657], [11.802, 5.255, 10.192], [4.987, 8.389, 0.284], [3.726, 4.443, 3.242], [1.792, 9.889, 2.092], [8.993, 8.986, 2.946], [13.56, 7.32, 12.624], [11.048, 0.043, 12.328], [12.3, 10.897, 11.071], [1.984, 8.057, 13.467], [5.319, 12.378, 9.756], [6.573, 5.358, 7.416], [2.193, 1.71, 3.394], [9.702, 0.309, 1.232], [5.517, 9.347, 7.765], [0.393, 3.684, 4.617], [10.197, 0.603, 5.979], [10.774, 3.085, 7.733], [9.368, 11.823, 4.112], [4.187, 3.084, 0.084], [9.208, 7.269, 6.63]], "Te": [[6.001, 3.087, 11.992], [11.697, 7.088, 6.266], [2.479, 13.556, 1.663], [4.272, 12.838, 7.478], [4.608, 2.2, 4.382], [0.721, 11.541, 5.364], [8.36, 9.081, 10.947], [0.475, 8.494, 8.701], [2.83, 1.446, 10.276], [13.413, 11.188, 2.783], [3.099, 6.217, 8.716], [7.743, 3.564, 1.692]]}}, "structure_relaxed_by_dft": {"cubic_cell_side_angstrom": 13.663, "positions_angstrom": {"As": [[4.176, 8.116, 2.504], [0.549, 12.104, 8.967], [2.373, 9.594, 5.38], [8.868, 2.243, 4.744], [7.5, 13.024, 12.354], [12.378, 10.349, 8.911], [2.326, 3.113, 12.195], [8.555, 13.283, 7.439], [4.398, 6.123, 4.817], [8.171, 12.234, 2.025], [9.143, 2.647, 9.332], [0.386, 12.513, 11.463], [1.745, 7.619, 2.198], [10.046, 4.191, 5.631], [10.255, 7.599, 12.003], [6.896, 8.82, 4.069], [3.874, 12.928, 11.598], [5.793, 3.271, 8.397], [12.854, 1.032, 11.203], [9.244, 10.314, 0.903], [4.883, 1.104, 1.272], [9.005, 1.255, 12.817], [12.022, 9.114, 12.844], [6.616, 4.995, 5.051], [5.64, 7.098, 8.731], [7.43, 12.237, 5.496], [3.851, 2.701, 6.887], [2.293, 10.363, 9.412], [0.212, 2.21, 13.241], [9.513, 6.643, 2.712], [11.833, 6.684, 3.643], [3.788, 10.41, 3.43], [7.783, 2.099, 7.423], [1.604, 3.846, 2.526]], "S": [[12.498, 4.192, 8.564], [11.653, 13.225, 0.71], [8.984, 9.301, 7.328], [3.649, 7.431, 12.52], [0.17, 5.595, 11.178], [10.993, 7.138, 9.856], [12.867, 5.901, 0.527], [8.621, 5.875, 8.102], [6.857, 7.44, 0.287], [11.841, 1.378, 7.037], [7.139, 13.526, 10.124], [10.38, 9.978, 4.146], [11.71, 3.052, 2.357], [5.829, 10.259, 9.741], [4.587, 4.863, 1.26], [10.412, 12.017, 11.24], [10.911, 4.129, 11.797], [1.961, 10.289, 13.644], [1.091, 5.128, 6.09], [11.032, 13.058, 4.511], [0.824, 1.606, 5.018], [5.576, 10.392, 13.363]], "Si": [[9.684, 2.273, 2.527], [3.193, 4.939, 6.503], [12.838, 4.314, 12.759], [7.481, 9.404, 13.267], [7.289, 9.942, 6.172], [5.53, 0.653, 12.659], [3.497, 10.374, 7.345], [11.871, 4.306, 4.102], [8.076, 6.83, 4.614], [11.825, 5.243, 10.236], [4.954, 8.415, 0.271], [3.778, 4.452, 3.2], [1.814, 10.01, 2.132], [8.997, 8.99, 2.876], [13.56, 7.325, 12.655], [11.025, 0.057, 12.375], [12.245, 10.916, 11.205], [1.919, 8.128, 13.548], [5.364, 12.378, 9.767], [6.642, 5.371, 7.412], [2.227, 1.713, 3.405], [9.679, 0.286, 1.26], [5.56, 9.365, 7.744], [0.447, 3.727, 4.606], [10.135, 0.666, 5.961], [10.768, 3.118, 7.746], [9.336, 11.835, 4.097], [4.219, 3.05, 0.081], [9.254, 7.294, 6.593]], "Te": [[5.949, 3.071, 11.928], [11.746, 7.181, 6.23], [2.485, 13.589, 1.646], [4.269, 12.848, 7.506], [4.683, 2.22, 4.336], [0.957, 11.783, 5.428], [8.401, 9.113, 10.932], [0.513, 8.456, 9.131], [2.802, 1.318, 10.328], [13.54, 11.412, 2.909], [3.199, 6.191, 8.696], [7.838, 3.558, 1.599]]}}, "run_times": ["melt and quench on a learned NEP in LAMMPS, and an anneal on PET-MAD-S 1.6, 6 runs (97 to 103 atoms): 1,173 to 1,482 s each on 4 vCPUs (AMD EPYC).", "r²SCAN+rVV10 relaxation in VASP, 6 runs (97 to 103 atoms): 463 to 1,126 s each on 16 vCPUs (AMD EPYC).", "r²SCAN response to a field in VASP, 3 runs (97 to 103 atoms): 1,570 to 2,935 s each on 16 vCPUs (AMD EPYC).", "r²SCAN+rVV10 force constants in VASP, 3 runs (97 to 103 atoms): 644 to 3,910 s each on 16 vCPUs (AMD EPYC).", "r²SCAN+rVV10 elastic constants in VASP, 6 runs (97 to 103 atoms): 573 to 1,511 s each on 16 vCPUs (AMD EPYC, Intel Xeon).", "HSE06 levels in VASP, 4 runs (97 to 103 atoms): 114 to 302 s each on 16 vCPUs (AMD EPYC, Intel Xeon).", "r²SCAN optical spectrum in VASP, 4 runs (97 to 103 atoms): 543 to 1,074 s each on 16 vCPUs (AMD EPYC).", "r²SCAN response to a field in VASP, with no result: 115 s on 16 vCPUs (AMD EPYC)."]}